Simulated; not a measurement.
{"formula": "C6H6BrN5", "space_group": "P2_1", "property": "band gap", "method": {"name": "HSE06, without phonons or spin–orbit coupling, but for the values that name the coupling", "program": "dft", "known_error": ""}, "notes": ["Coordinates of k are in the reciprocal axes of the conventional cell."], "structure": {"cell": {"a": 4.734, "b": 7.715, "c": 10.923, "beta": 90.15}, "sites": [["C", "2a", 0.0052, 0, 0.1911], ["C", "2a", 0.0761, 0.1618, 0.1476], ["C", "2a", 0.0927, 0.7643, 0.3422], ["C", "2a", 0.1494, 0.9353, 0.2931], ["C", "2a", 0.3581, 0.0361, 0.3493], ["C", "2a", 0.4181, 0.1973, 0.3026], ["H", "2a", 0.0245, 0.7193, 0.9317], ["H", "2a", 0.1572, 0.4266, 0.8563], ["H", "2a", 0.2579, 0.1609, 0.7656], ["H", "2a", 0.3314, 0.3751, 0.1668], ["H", "2a", 0.4718, 0.9889, 0.4285], ["H", "2a", 0.4247, 0.7834, 0.6584], ["N", "2a", 0.0862, 0.0082, 0.6314], ["N", "2a", 0.1097, 0.1546, 0.6947], ["N", "2a", 0.1255, 0.5291, 0.4434], ["N", "2a", 0.2406, 0.6866, 0.4299], ["N", "2a", 0.2774, 0.2544, 0.2038], ["Br", "2a", 0.4523, 0.6202, 0.0858]], "relaxed_in": "r²SCAN+rVV10", "starting_structure": "a measured one from the Crystallography Open Database"}, "values": {"band_gap_eV": 3.26, "gap_type": "indirect", "valence_top_at": "Γ", "conduction_bottom_at": "zone-boundary point k = (0.5, 0, 0)", "least_direct_gap_eV": 3.33, "least_direct_gap_at": "zone-boundary point k = (0.5, 0, −0.5)", "band_gap_with_spin_orbit_eV": 3.19}, "ground_state": {"method": "r²SCAN+rVV10", "program": "dft", "energy_above_hull_meV_per_atom": 274, "band_gap_eV": 2.47, "magnetic_order": "none"}, "notes_on_the_results": {"notes": ["The gap with spin–orbit coupling is HSE06's, less the 0.07 eV that the coupling takes from the gap in r²SCAN on this structure."]}, "run_times": {"this_property": ["HSE06 single point with band energies (36 atoms, 30 k-points, bands at 6 k-points): 37 s on 16 vCPUs (AMD EPYC).", "r²SCAN single point (36 atoms, 30 k-points): 13 s on 4 vCPUs (AMD EPYC).", "r²SCAN single point (36 atoms, 96 k-points): 9 s on 16 vCPUs (AMD EPYC).", "r²SCAN single point with band energies, 2 runs (36 atoms, 30 k-points): 10 s (bands at 19 k-points) and 16 s (bands at 81 k-points) on 16 vCPUs (AMD EPYC).", "r²SCAN+SOC single point with band energies (36 atoms, 30 k-points, with a search for the band edges over many further k-points): 65 s on 16 vCPUs (AMD EPYC).", "Together these used 37 vCPU-minutes.", "Of these, the runs added for a study of the band edges with spin–orbit coupling (methods run: r²SCAN, r²SCAN+SOC) used 28 vCPU-minutes.", "A calculation may also rest on runs that weren't added for it."]}}